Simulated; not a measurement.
{"material": "amorphous SiO₂/largely crystalline HfO₂ with an oxide layer of 50% Sn and 50% Te", "family": "dipole layers between amorphous silica and largely crystalline hafnia", "design": {"dopant": "Sn", "codopant": "Te", "share": 50}, "added_cations_1e14_per_cm2": {"Sn": 3.63, "Te": 3.63}, "method": "Learned potentials made this structure. NEP89 quenched the two films, and PET-MAD relaxed them, and then, with every mass set to 25 u, melted the middle of the stack at 5000 K, held it at 3200 K for 4.5 ps, cooled it to 1400 K in 9 ps and then to 100 K, and relaxed it. r²SCAN at 500 eV (PAW, Γ point, dipole correction) then relaxed it for up to 12 steps, towards 0.12 eV/Å. Atoms tagged 0 stayed where the potentials put them, and those tagged 2 moved as one body. The undoped stacks' and crystalline oxides' values were calculated beforehand in the DFT code, with the same PAW files. A threshold shift is the vacuum step of a blank, which is the same stack with a layer of HfO₂, less this stack's.", "check_against_measurements": "This method missed its check: for six elements, differences between mean shifts were 0.32 V off, where 0.25 was allowed and predicting no change gives 0.44. That supports a large change's direction, and not its size. The other quantities are unchecked. No measured shift was compared for Sn. No measured shift was compared for Te.", "limits": "There is no silicon channel, gate metal or fixed charge, and the layer was put at the interface by hand. The potentials have no explicit long-range electrostatics. PET-MAD's energies favour large dipoles more than r²SCAN's do, so it probably exaggerates differences between layers. The slab's free faces can set its gap. The melt's height is fixed by an assumed volume for each oxide, which the added thickness mostly repeats.", "note": "This is one small glass. Its step scatters from glass to glass by 0.6 to 1.2 V, depending on the layer, so only the mean of many is a prediction. A state's shares are as the DFT code divides it among the atoms, and another division would give other shares.", "zero_of_the_shifts": "The blank only adds HfO₂ to HfO₂, which should shift nothing, yet its vacuum step lies 0.26 ± 0.05 V from that of the stack with no layer, for an unknown cause. So the zero of these shifts is unsure by about that much, and those from the blank were mostly more negative than the measured ones.", "threshold_shift_of_all_cells_V": {"mean": -0.39, "standard_error": 0.078, "cells": 126, "mean_from_the_stack_with_no_layer": -0.134}, "r2SCAN": {"vacuum_step_hafnia_less_silica_eV": -0.76, "slab_gap_eV": 3.081, "highest_filled_state_shares": {"O": 0.96, "Si": 0.0, "Hf": 0.04, "Sn": 0.0, "Te": 0.0}, "lowest_empty_state_shares": {"O": 0.58, "Si": 0.05, "Hf": 0.0, "Sn": 0.32, "Te": 0.05}, "threshold_shift_V": -1.625, "largest_force_left_eV_per_angstrom": 1.072, "dopants": {"Sn": {"effective_coordination_number": 4.95, "oxygen_bond_angstrom": 2.015, "share_of_its_oxygens_on_Si": 0.37, "share_of_its_oxygens_on_Hf": 0.47}, "Te": {"effective_coordination_number": 3.1, "oxygen_bond_angstrom": 1.902, "share_of_its_oxygens_on_Si": 0.33, "share_of_its_oxygens_on_Hf": 0.25}}, "Si_O_Si_bridges": 41, "oxygens_on_one_Si": 14, "O_O_bonds": 0}, "structure_from_the_learned_potentials": {"cell_angstrom": [10.5, 10.5, 30.0], "elements": "O Si Si Si O O O Si O O O Si Si O Si O Si Si Si O Si O O Si O O O Si Si O O O O O Si O O Si O O Si O O O O Si O O Si O O O O Si O Si O O O Si Si O O Si O O O O O O O O Hf O O Hf O O O O Hf O O Hf Hf O Hf O O O Hf O Hf O O O O O Hf O Hf O O O Hf O O Hf O O Hf Hf O O Hf O O O O Hf Hf O O O O Hf O Hf O O Hf O O O Hf O O O Hf O Hf O O Hf Sn O Sn Te O O Sn O Te Sn O O O O O O Te Te O O O O O O", "tags": "111000111110010001101110010110011100010110000011001010110000011100100001212122111212211222111112212121112212111121222211221111222212112222221121111111111111111111111111", "positions_angstrom": [[6.767, 4.248, 12.208], [2.328, 10.201, 11.939], [6.394, 7.275, 9.308], [1.159, 3.825, 6.091], [6.919, 7.622, 6.107], [6.469, 1.469, 6.328], [10.256, 4.374, 10.115], [0.84, 3.759, 11.127], [1.924, 2.92, 14.148], [7.851, 9.743, 11.357], [3.412, 9.224, 11.278], [8.874, 3.632, 6.416], [10.361, 4.846, 8.592], [0.502, 5.133, 14.45], [3.841, 4.795, 5.895], [1.033, 4.197, 7.678], [7.846, 0.888, 7.005], [6.478, 0.049, 11.853], [4.467, 9.573, 10.113], [4.77, 3.497, 5.496], [6.267, 5.778, 11.877], [9.759, 1.279, 10.106], [6.928, 3.17, 18.779], [8.081, 8.376, 6.99], [1.217, 0.791, 8.328], [5.281, 6.842, 19.591], [1.856, 8.238, 7.508], [2.658, 10.179, 14.8], [0.827, 1.119, 9.872], [8.982, 2.022, 6.71], [10.392, 9.069, 8.96], [5.728, 3.001, 14.765], [5.393, 8.271, 10.033], [9.515, 6.656, 16.3], [2.26, 1.358, 7.225], [3.602, 4.779, 7.494], [3.718, 9.927, 8.718], [0.44, 3.553, 14.043], [2.317, 4.683, 5.302], [6.73, 1.571, 12.38], [3.715, 4.383, 11.486], [7.567, 8.204, 8.55], [1.594, 2.268, 6.076], [10.159, 4.002, 5.465], [4.715, 6.122, 5.573], [6.066, 3.047, 6.379], [3.704, 2.67, 17.115], [5.443, 0.267, 10.61], [0.318, 7.854, 7.984], [0.245, 6.421, 8.758], [2.859, 1.217, 12.116], [8.157, 9.908, 6.449], [2.112, 4.719, 11.506], [4.162, 3.597, 8.436], [1.503, 2.509, 10.348], [9.245, 2.572, 16.465], [7.372, 3.883, 5.854], [3.384, 2.216, 8.037], [7.768, 0.681, 8.591], [3.17, 9.232, 7.342], [5.41, 7.195, 6.583], [4.107, 3.857, 10.011], [6.901, 6.224, 10.416], [3.148, 2.139, 13.401], [5.585, 6.609, 8.098], [2.811, 0.039, 6.448], [4.637, 5.684, 11.764], [9.612, 7.793, 6.863], [8.996, 4.578, 7.739], [4.389, 8.449, 6.651], [5.712, 3.369, 7.951], [0.008, 3.416, 12.481], [4.356, 0.046, 24.269], [1.594, 3.462, 18.881], [5.828, 0.047, 22.884], [5.941, 0.053, 20.235], [3.063, 8.803, 24.641], [8.348, 7.045, 22.69], [6.91, 4.888, 20.873], [4.279, 9.536, 20.466], [8.033, 8.395, 19.171], [8.351, 3.546, 22.691], [0.811, 5.975, 18.447], [4.356, 3.546, 24.272], [6.94, 5.299, 23.176], [1.236, 8.506, 17.757], [4.256, 7.698, 20.941], [5.823, 7.047, 22.882], [0.257, 1.796, 24.692], [0.256, 8.798, 24.694], [2.984, 2.006, 18.928], [4.178, 4.155, 19.482], [5.994, 5.096, 19.081], [3.57, 1.012, 14.5], [9.856, 9.631, 19.469], [3.102, 0.047, 22.683], [5.504, 8.795, 24.697], [2.766, 7.135, 19.792], [9.608, 3.546, 24.272], [6.899, 10.022, 18.554], [1.689, 5.301, 23.17], [1.604, 0.53, 18.87], [8.278, 10.031, 14.521], [3.192, 5.704, 17.215], [1.693, 1.798, 23.169], [0.572, 7.05, 22.879], [9.691, 1.912, 20.764], [6.943, 1.796, 23.177], [1.824, 1.866, 20.991], [8.928, 9.262, 17.19], [9.359, 5.639, 18.106], [0.285, 10.2, 17.408], [5.828, 3.547, 22.885], [6.497, 8.367, 15.63], [1.692, 8.799, 23.167], [0.577, 0.048, 22.878], [0.254, 5.298, 24.694], [5.501, 5.298, 24.698], [3.627, 8.897, 15.154], [0.553, 3.504, 20.611], [9.606, 7.047, 24.272], [8.354, 0.04, 22.691], [6.823, 1.64, 21.09], [7.48, 6.524, 18.308], [1.584, 5.151, 21.033], [0.47, 0.278, 20.649], [3.1, 3.549, 22.688], [9.611, 0.044, 24.271], [8.314, 5.299, 24.645], [8.317, 1.799, 24.646], [7.955, 3.182, 20.508], [3.06, 5.303, 24.641], [9.302, 7.421, 13.625], [1.408, 9.003, 21.076], [6.941, 8.797, 23.175], [3.096, 7.056, 22.686], [0.575, 3.549, 22.879], [3.064, 1.8, 24.64], [4.353, 7.049, 24.27], [5.504, 1.796, 24.698], [0.834, 7.821, 19.499], [6.97, 8.831, 20.878], [8.314, 8.796, 24.648], [5.752, 2.218, 17.268], [7.472, 8.428, 13.703], [4.885, 1.368, 19.006], [7.431, 10.237, 16.318], [4.049, 4.596, 15.956], [1.497, 10.447, 15.844], [10.109, 1.603, 17.37], [2.565, 5.262, 19.109], [7.763, 1.838, 16.347], [7.156, 2.965, 13.591], [8.877, 10.076, 9.721], [5.633, 4.431, 17.002], [9.453, 4.313, 19.726], [5.598, 0.435, 16.42], [4.728, 6.388, 15.227], [9.033, 4.053, 16.991], [1.933, 9.67, 13.409], [0.119, 6.987, 14.879], [4.764, 7.938, 16.302], [5.951, 9.536, 12.974], [4.019, 3.333, 12.71], [1.162, 10.36, 10.86], [6.731, 6.756, 13.033], [9.476, 7.117, 19.695], [9.9, 2.726, 14.95]]}, "structure_after_r2SCAN": {"cell_angstrom": [10.5, 10.5, 30.0], "elements": "O Si Si Si O O O Si O O O Si Si O Si O Si Si Si O Si O O Si O O O Si Si O O O O O Si O O Si O O Si O O O O Si O O Si O O O O Si O Si O O O Si Si O O Si O O O O O O O O Hf O O Hf O O O O Hf O O Hf Hf O Hf O O O Hf O Hf O O O O O Hf O Hf O O O Hf O O Hf O O Hf Hf O O Hf O O O O Hf Hf O O O O Hf O Hf O O Hf O O O Hf O O O Hf O Hf O O Hf Sn O Sn Te O O Sn O Te Sn O O O O O O Te Te O O O O O O", "tags": "111000111110010001101110010110011100010110000011001010110000011100100001212122111212211222111112212121112212111121222211221111222212112222221121111111111111111111111111", "positions_angstrom": [[7.117, 4.608, 12.389], [2.438, 10.31, 11.993], [6.396, 7.293, 9.3], [1.159, 3.825, 6.091], [6.919, 7.622, 6.107], [6.469, 1.469, 6.328], [10.355, 4.373, 10.126], [0.98, 3.764, 11.109], [2.161, 3.106, 14.208], [7.895, 9.892, 11.384], [3.516, 9.329, 11.329], [8.874, 3.632, 6.416], [10.361, 4.846, 8.592], [0.597, 5.287, 14.228], [3.841, 4.795, 5.895], [1.033, 4.197, 7.678], [7.846, 0.888, 7.005], [6.551, 0.281, 11.822], [4.517, 9.619, 10.105], [4.77, 3.497, 5.496], [6.394, 5.99, 11.911], [9.815, 1.29, 10.121], [7.743, 3.575, 19.051], [8.081, 8.376, 6.99], [1.217, 0.791, 8.328], [6.602, 7.565, 19.562], [1.856, 8.238, 7.508], [2.899, 10.222, 14.846], [0.882, 1.133, 9.884], [8.982, 2.022, 6.71], [10.392, 9.069, 8.96], [6.176, 3.138, 14.697], [5.405, 8.294, 10.024], [10.647, 6.971, 16.418], [2.26, 1.358, 7.225], [3.602, 4.779, 7.494], [3.718, 9.927, 8.718], [0.659, 3.675, 14.022], [2.317, 4.683, 5.302], [6.8, 1.857, 12.134], [3.865, 4.417, 11.503], [7.567, 8.204, 8.55], [1.594, 2.268, 6.076], [10.159, 4.002, 5.465], [4.715, 6.122, 5.573], [6.066, 3.047, 6.379], [4.432, 2.955, 17.519], [5.498, 0.32, 10.569], [0.318, 7.854, 7.984], [0.245, 6.421, 8.758], [2.914, 1.338, 12.193], [8.157, 9.908, 6.449], [2.248, 4.724, 11.504], [4.162, 3.597, 8.436], [1.602, 2.519, 10.292], [9.811, 2.795, 16.629], [7.372, 3.883, 5.854], [3.384, 2.216, 8.037], [7.768, 0.681, 8.591], [3.17, 9.232, 7.342], [5.41, 7.195, 6.583], [4.176, 3.891, 10.005], [6.974, 6.268, 10.381], [3.325, 2.239, 13.466], [5.585, 6.609, 8.098], [2.811, 0.039, 6.448], [4.784, 5.716, 11.79], [9.612, 7.793, 6.863], [8.996, 4.578, 7.739], [4.389, 8.449, 6.651], [5.712, 3.369, 7.951], [0.214, 3.368, 12.485], [5.326, 0.431, 24.485], [2.554, 3.775, 19.21], [6.798, 0.432, 23.1], [6.77, 0.399, 20.631], [4.033, 9.188, 24.857], [9.318, 7.43, 22.905], [7.843, 5.384, 21.043], [5.145, 9.774, 20.86], [8.626, 8.571, 19.354], [9.321, 3.931, 22.907], [1.722, 6.28, 18.717], [5.326, 3.932, 24.487], [7.91, 5.684, 23.391], [1.977, 8.872, 18.156], [5.367, 7.937, 21.089], [6.793, 7.432, 23.098], [1.227, 2.181, 24.908], [1.226, 9.183, 24.91], [3.58, 2.091, 19.254], [5.223, 4.93, 19.86], [6.972, 5.55, 19.197], [3.751, 1.103, 14.56], [10.423, 9.964, 19.738], [4.072, 0.432, 22.899], [6.474, 9.18, 24.913], [3.787, 7.497, 19.988], [10.578, 3.931, 24.488], [7.563, 10.351, 18.886], [2.659, 5.686, 23.386], [2.114, 0.824, 19.085], [8.494, 10.263, 14.665], [4.013, 5.91, 17.44], [2.663, 2.183, 23.384], [1.542, 7.435, 23.095], [10.523, 2.339, 21.037], [7.913, 2.182, 23.393], [2.636, 2.142, 21.199], [9.406, 9.458, 17.394], [10.317, 5.921, 18.188], [0.768, 10.367, 17.683], [6.798, 3.932, 23.1], [6.773, 8.628, 15.825], [2.662, 9.184, 23.383], [1.547, 0.433, 23.094], [1.224, 5.683, 24.91], [6.471, 5.683, 24.913], [3.93, 8.959, 15.128], [1.413, 3.877, 20.878], [10.576, 7.432, 24.487], [9.324, 0.426, 22.907], [7.752, 2.028, 21.316], [8.445, 6.7, 18.236], [2.425, 5.568, 21.258], [1.071, 0.575, 20.916], [4.07, 3.934, 22.903], [10.58, 0.429, 24.486], [9.284, 5.684, 24.861], [9.287, 2.184, 24.862], [8.817, 3.62, 20.741], [4.03, 5.688, 24.857], [9.176, 7.449, 14.029], [2.172, 9.379, 21.297], [7.911, 9.182, 23.39], [4.066, 7.441, 22.901], [1.545, 3.934, 23.095], [4.034, 2.185, 24.856], [5.323, 7.434, 24.486], [6.474, 2.182, 24.913], [1.671, 8.066, 19.84], [7.806, 9.185, 21.221], [9.284, 9.181, 24.863], [6.449, 2.472, 17.774], [7.528, 8.726, 13.851], [5.555, 1.719, 19.51], [7.881, 10.476, 16.56], [4.731, 4.672, 16.196], [1.783, 10.379, 15.951], [10.791, 1.801, 17.377], [3.463, 5.607, 19.367], [8.326, 2.075, 16.72], [7.502, 3.078, 13.456], [8.902, 10.111, 9.724], [6.38, 4.586, 17.135], [10.361, 4.644, 19.889], [6.107, 0.762, 16.809], [5.245, 6.517, 15.324], [9.846, 4.295, 17.162], [2.102, 9.766, 13.471], [0.438, 7.155, 14.641], [5.028, 8.068, 16.37], [6.098, 9.966, 13.121], [4.222, 3.373, 12.712], [1.263, 10.416, 10.907], [6.717, 7.246, 12.828], [10.248, 7.444, 19.768], [10.162, 2.909, 15.018]]}, "run_times": ["melt and quench of 2 cells with the learned potential PET-MAD, 64 runs (168 atoms): 2,907 to 5,144 s each on 4 vCPUs (AMD EPYC).", "r²SCAN relaxation, 128 runs (168 atoms): 144 to 926 s each on 16 vCPUs (AMD EPYC, Intel Xeon).", "HSE06 single point, 4 runs (168 atoms): 432 to 620 s each on 16 vCPUs (AMD EPYC)."]}